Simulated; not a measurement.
{"formula": "Mg5In5Ga2", "space_group": "C2/m", "property": "surface energy and work function", "of": {"face": "(3 1 1)", "termination": "Mg5In5Ga2, with Mg5In5Ga2 at 2.57 Å beneath it as cut"}, "method": {"name": "r²SCAN on a slab", "program": "dft", "known_error": "In our r²SCAN tests, work functions were 0.2 eV too low on average and up to 0.7 (37 faces of 16 crystals), and five elements' mean surface energies within 21% of measurement; compounds' are untested."}, "notes": ["The surface stress is rough: in our test on one face of a metal, it went from 0.8 to 1.9 N/m with the mesh and the thickness.", "The cut breaks 17.5 Mg–In (3.05 to 3.22 Å), 5.8 In–Ga (3.05 to 3.17 Å), 3.9 Mg–Ga (2.99 to 3.11 Å), 3.9 Mg–Mg (3.22 to 3.24 Å), 2.9 In–In (3.15 to 3.28 Å) and 1.0 Ga–Ga (3.23 Å) bonds per nm², for the two new faces together.", "The slab is bare and stoichiometric. A learned potential (PET-OMat) chose its cut and starting positions, from which r²SCAN relaxed it. A reconstruction may have been missed, and no other thickness was tried."], "structure": {"cell": {"a": 13.802, "b": 4.414, "c": 9.805, "beta": 117.71}, "sites": [["Mg", "2a", 0, 0, 0], ["Mg", "4i", 0.0813, 0, 0.7425], ["Mg", "4i", 0.2522, 0, 0.2667], ["In", "2d", 0, 0.5, 0.5], ["In", "4i", 0.331, 0, 0.9986], ["In", "4i", 0.4111, 0, 0.7411], ["Ga", "4i", 0.1647, 0, 0.5005]], "relaxed_in": "r²SCAN", "starting_structure": "a calculated one from the Alexandria database", "slab": {"atoms": 60, "thickness_A": 12.9, "surface_cell": {"a": 9.56, "b": 10.75, "gamma": 88.8}}}, "values": {"surface_energy_J_per_m2": 0.48, "work_function_eV": 3.77, "tensile_surface_stress_averaged_over_directions_N_per_m": 1.0, "outer_atoms_move_out_from_slab_middle_A": {"In": {"least": -0.06, "greatest": 0.05}, "Mg": -0.06, "Ga": -0.14}}, "ground_state": {"method": "r²SCAN", "program": "dft", "energy_above_hull_meV_per_atom": 62, "magnetic_order": "none"}, "run_times": {"this_property": ["The learned potential PET-OMat, first guess at the structure, which DFT may not use (12 atoms): 7 s on 4 vCPUs (AMD EPYC).", "The learned potential PET-OMat, screening and relaxations of candidate slabs, 3 runs (at most 112 atoms): from 51 s (1 face) to 4.6 min (16 faces) on 16 vCPUs (AMD EPYC), summing to 6.5 min.", "r²SCAN relaxation in a fixed cell, 4 runs (cell with vacuum): from 32 s (24 atoms, 45 k-points, 5 steps) to 2.2 min (60 atoms, 16 k-points, 4 steps) on 16 vCPUs, summing to 4.5 min.", "r²SCAN single point, 8 runs: from 34 s (12 atoms, 936 k-points) to 3.8 min (60 atoms, 36 k-points, cell with vacuum) on 16 vCPUs, summing to 16 min.", "Together these used 7.2 vCPU-hours.", "These runs were for 4 cuts of its faces together."]}}